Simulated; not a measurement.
{"series": "recombinative desorption, as the face changes (reaction: Cl* + H* → HCl(g); crystal: Ge; cover of the other sites: H)", "what_changes": "the face", "about": "These values are gathered from the members' own records, and the series may have further members that aren't given here. A pair of members is compared in the methods that have both. The methods disagree on it if two put it in opposite orders, each by more than any stated margin, and it's otherwise too close to tell if one is within that margin. Signs are counted likewise. A percentage is null where the mean size is within the margin. Agreement between methods doesn't show that they're right.", "quantities": [{"quantity": "the largest rise on the whole way from the reactants to the products, any desorption included, in eV", "methods_and_checks": [{"for": ["(001)-2×1, at the two atoms of one dimer (Ge–Cl and Ge–H)", "(110), at two bonded surface atoms (Ge–Cl and Ge–H)"], "about": "Plane-wave PAW DFT on slabs in the DFT code, with no zero-point terms. A learned potential proposed the structures, r²SCAN+rVV10 converged them, and any other method is a single point on those. This sort of step missed our check against measurements. Against 6 measured barriers to the desorption of H₂ from Si, Ge and diamond, and of HCl and HBr from Ge, with zero-point terms added and the lowest of our mechanisms for each, r²SCAN+rVV10 was off by 0.33 eV on average (15% of their mean size), and too high in 4. On the same structures the error was 0.34 eV (15%) in HSE06-D3(BJ), 0.43 eV (19%) in rev-vdW-DF2, 0.49 eV (21%) in RPBE. Of 8 differences over 0.3 eV between those cases, r²SCAN+rVV10 had the right sign in 8, and was off by 0.63 eV (39%) on average. Most of the references rest on desorption peaks with an assumed prefactor, and are uncertain by about 15%. The largest misses, on diamond, are each for one mechanism. RPBE has no dispersion term, so can put a state that dispersion binds, as it does a large adsorbed molecule, far too high. The methods' agreement is therefore also counted without it. A value “on a cluster” is a hybrid's on the slab, corrected to the named method on a cluster that is cut from it, and so isn't independent of that hybrid's."}, {"for": ["(111), at two neighbouring top atoms (Ge–Cl and Ge–H)"], "about": "Plane-wave PAW DFT on slabs in the DFT code, with no zero-point terms. A learned potential proposed the structures, r²SCAN+rVV10 converged them, and any other method is a single point on those. This sort of step missed our check against measurements. Against 6 measured barriers to the desorption of H₂ from Si, Ge and diamond, and of HCl and HBr from Ge, with zero-point terms added and the lowest of our mechanisms for each, r²SCAN+rVV10 was off by 0.33 eV on average (15% of their mean size), and too high in 4. On the same structures the error was 0.34 eV (15%) in HSE06-D3(BJ), 0.43 eV (19%) in rev-vdW-DF2, 0.49 eV (21%) in RPBE. Of 8 differences over 0.3 eV between those cases, r²SCAN+rVV10 had the right sign in 8, and was off by 0.63 eV (39%) on average. Most of the references rest on desorption peaks with an assumed prefactor, and are uncertain by about 15%. The largest misses, on diamond, are each for one mechanism. RPBE has no dispersion term, so can put a state that dispersion binds, as it does a large adsorbed molecule, far too high. The methods' agreement is therefore also counted without it."}], "members": [{"member": "(001)-2×1, at the two atoms of one dimer (Ge–Cl and Ge–H)", "note": "No saddle was found. Its own record lists a doubt.", "r²SCAN+rVV10": 2.12, "HSE06-D3(BJ)": 2.08, "rev-vdW-DF2": 1.72, "RPBE": 1.44, "ωB97M-V on a cluster": 2.16}, {"member": "(110), at two bonded surface atoms (Ge–Cl and Ge–H)", "r²SCAN+rVV10": 2.13, "CCSD(T) on a cluster": 2.21, "HSE06-D3(BJ)": 2.13, "rev-vdW-DF2": 1.74, "RPBE": 1.74, "ωB97M-V on a cluster": 2.22}, {"member": "(111), at two neighbouring top atoms (Ge–Cl and Ge–H)", "note": "No saddle was found.", "r²SCAN+rVV10": 2.4, "HSE06-D3(BJ)": 2.42, "rev-vdW-DF2": 1.95, "RPBE": 1.65}], "agreement": {"margin": 0.03, "all methods but RPBE and ωB97M-V on a cluster and CCSD(T) on a cluster": {"on_each_member's_sign": {"agree": 3, "disagree": 0}, "on_each_pair's_order": {"agree": 2, "disagree": 0, "too_close_to_tell": 1}}, "all methods": {"on_each_member's_sign": {"agree": 3, "disagree": 0}, "on_each_pair's_order": {"agree": 1, "disagree": 1, "too_close_to_tell": 1}}, "HSE06-D3(BJ) against r²SCAN+rVV10": {"on_each_member's_sign": {"agree": 3, "disagree": 0}, "on_each_pair's_order": {"agree": 2, "disagree": 0, "too_close_to_tell": 1}, "mean_difference": -0.00667, "mean_absolute_difference_as_percent_of_the_mean_size": 0.9, "mean_absolute_difference_in_changes_between_members_as_percent_of_their_mean_size": 21.4}, "rev-vdW-DF2 against r²SCAN+rVV10": {"on_each_member's_sign": {"agree": 3, "disagree": 0}, "on_each_pair's_order": {"agree": 2, "disagree": 0, "too_close_to_tell": 1}, "mean_difference": -0.413, "mean_absolute_difference_as_percent_of_the_mean_size": 18.6, "mean_absolute_difference_in_changes_between_members_as_percent_of_their_mean_size": 21.4}, "RPBE against r²SCAN+rVV10": {"on_each_member's_sign": {"agree": 3, "disagree": 0}, "on_each_pair's_order": {"agree": 1, "disagree": 1, "too_close_to_tell": 1}, "mean_difference": -0.607, "mean_absolute_difference_as_percent_of_the_mean_size": 27.4, "mean_absolute_difference_in_changes_between_members_as_percent_of_their_mean_size": 128.6}, "ωB97M-V on a cluster against r²SCAN+rVV10": {"on_each_member's_sign": {"agree": 2, "disagree": 0}, "on_each_pair's_order": {"agree": 0, "disagree": 0, "too_close_to_tell": 1}, "mean_difference": 0.065, "mean_absolute_difference_as_percent_of_the_mean_size": 3.1, "mean_absolute_difference_in_changes_between_members_as_percent_of_their_mean_size": null}}}, {"quantity": "the reaction energy, in eV", "methods_and_checks": [{"for": ["(001)-2×1, at the two atoms of one dimer (Ge–Cl and Ge–H)", "(110), at two bonded surface atoms (Ge–Cl and Ge–H)"], "about": "Plane-wave PAW DFT on slabs in the DFT code, with no zero-point terms. A learned potential proposed the structures, r²SCAN+rVV10 converged them, and any other method is a single point on those. This sort of step missed our check against measurements. Against 6 measured barriers to the desorption of H₂ from Si, Ge and diamond, and of HCl and HBr from Ge, with zero-point terms added and the lowest of our mechanisms for each, r²SCAN+rVV10 was off by 0.33 eV on average (15% of their mean size), and too high in 4. On the same structures the error was 0.34 eV (15%) in HSE06-D3(BJ), 0.43 eV (19%) in rev-vdW-DF2, 0.49 eV (21%) in RPBE. Of 8 differences over 0.3 eV between those cases, r²SCAN+rVV10 had the right sign in 8, and was off by 0.63 eV (39%) on average. Most of the references rest on desorption peaks with an assumed prefactor, and are uncertain by about 15%. The largest misses, on diamond, are each for one mechanism. RPBE has no dispersion term, so can put a state that dispersion binds, as it does a large adsorbed molecule, far too high. The methods' agreement is therefore also counted without it. A value “on a cluster” is a hybrid's on the slab, corrected to the named method on a cluster that is cut from it, and so isn't independent of that hybrid's."}, {"for": ["(111), at two neighbouring top atoms (Ge–Cl and Ge–H)"], "about": "Plane-wave PAW DFT on slabs in the DFT code, with no zero-point terms. A learned potential proposed the structures, r²SCAN+rVV10 converged them, and any other method is a single point on those. This sort of step missed our check against measurements. Against 6 measured barriers to the desorption of H₂ from Si, Ge and diamond, and of HCl and HBr from Ge, with zero-point terms added and the lowest of our mechanisms for each, r²SCAN+rVV10 was off by 0.33 eV on average (15% of their mean size), and too high in 4. On the same structures the error was 0.34 eV (15%) in HSE06-D3(BJ), 0.43 eV (19%) in rev-vdW-DF2, 0.49 eV (21%) in RPBE. Of 8 differences over 0.3 eV between those cases, r²SCAN+rVV10 had the right sign in 8, and was off by 0.63 eV (39%) on average. Most of the references rest on desorption peaks with an assumed prefactor, and are uncertain by about 15%. The largest misses, on diamond, are each for one mechanism. RPBE has no dispersion term, so can put a state that dispersion binds, as it does a large adsorbed molecule, far too high. The methods' agreement is therefore also counted without it."}], "members": [{"member": "(001)-2×1, at the two atoms of one dimer (Ge–Cl and Ge–H)", "note": "Its own record lists a doubt.", "r²SCAN+rVV10": 2.12, "HSE06-D3(BJ)": 2.08, "rev-vdW-DF2": 1.72, "RPBE": 1.44, "ωB97M-V on a cluster": 2.16}, {"member": "(110), at two bonded surface atoms (Ge–Cl and Ge–H)", "r²SCAN+rVV10": 2.13, "CCSD(T) on a cluster": 2.13, "HSE06-D3(BJ)": 2.13, "rev-vdW-DF2": 1.72, "RPBE": 1.34, "ωB97M-V on a cluster": 2.19}, {"member": "(111), at two neighbouring top atoms (Ge–Cl and Ge–H)", "r²SCAN+rVV10": 2.4, "HSE06-D3(BJ)": 2.42, "rev-vdW-DF2": 1.95, "RPBE": 1.65}], "agreement": {"margin": 0.03, "all methods but RPBE and ωB97M-V on a cluster and CCSD(T) on a cluster": {"on_each_member's_sign": {"agree": 3, "disagree": 0}, "on_each_pair's_order": {"agree": 2, "disagree": 0, "too_close_to_tell": 1}}, "all methods": {"on_each_member's_sign": {"agree": 3, "disagree": 0}, "on_each_pair's_order": {"agree": 2, "disagree": 1}}, "HSE06-D3(BJ) against r²SCAN+rVV10": {"on_each_member's_sign": {"agree": 3, "disagree": 0}, "on_each_pair's_order": {"agree": 2, "disagree": 0, "too_close_to_tell": 1}, "mean_difference": -0.00667, "mean_absolute_difference_as_percent_of_the_mean_size": 0.9, "mean_absolute_difference_in_changes_between_members_as_percent_of_their_mean_size": 21.4}, "rev-vdW-DF2 against r²SCAN+rVV10": {"on_each_member's_sign": {"agree": 3, "disagree": 0}, "on_each_pair's_order": {"agree": 2, "disagree": 0, "too_close_to_tell": 1}, "mean_difference": -0.42, "mean_absolute_difference_as_percent_of_the_mean_size": 18.9, "mean_absolute_difference_in_changes_between_members_as_percent_of_their_mean_size": 17.9}, "RPBE against r²SCAN+rVV10": {"on_each_member's_sign": {"agree": 3, "disagree": 0}, "on_each_pair's_order": {"agree": 2, "disagree": 0, "too_close_to_tell": 1}, "mean_difference": -0.74, "mean_absolute_difference_as_percent_of_the_mean_size": 33.4, "mean_absolute_difference_in_changes_between_members_as_percent_of_their_mean_size": 39.3}, "ωB97M-V on a cluster against r²SCAN+rVV10": {"on_each_member's_sign": {"agree": 2, "disagree": 0}, "on_each_pair's_order": {"agree": 0, "disagree": 0, "too_close_to_tell": 1}, "mean_difference": 0.05, "mean_absolute_difference_as_percent_of_the_mean_size": 2.4, "mean_absolute_difference_in_changes_between_members_as_percent_of_their_mean_size": null}}}]}